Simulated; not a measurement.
{"formula": "Pd9Pt2Au", "space_group": "P4/mmm", "property": "orbital make-up of the electronic states", "method": {"name": "r²SCAN, with Löwdin's projections of the states", "program": "our DFT code", "known_error": "In our tests on 61 crystals, our DFT code and VASP agreed within 0.05 eV on a centre and 1 point on a share nine times in ten, but another choice of orbitals often changes a share by 10 to 60% of itself, and typically moves a centre by 0.1 eV, or by 0.3 for an early metal's d and 0.7 for a metal's p."}, "notes": ["Our DFT code projects the states on free atoms' orbitals, made orthogonal by Löwdin's method, and our own script averages over energy, so counts and shares are approximate.", "A shell's centre is the mean energy of the middle 80% of its filled states, over all its element's atoms, and its marks are the means around their 10% and 90% points. Its count includes its share of the bonds, so a formally empty shell has one too.", "Energies are from the Fermi level, and states are counted down to −12 eV. A shell may have gaps between its marks, so its centre is a mean and needn't be a level. Weight in a distant band can pull a mark far out, and the centre too.", "Densities of states are of both spins, and are converged to about 5%, except beside narrow peaks and in dips. Those at the Fermi level are averaged over about 0.1 eV, so beside a steep edge they take in its tail.", "The rest of the states lies in shells that aren't named, such as most elements' outer s, or in no orbital, as between the atoms. Most metals' empty p shells aren't projected on, so their neighbours' counts and shares take in part of that weight.", "These states are calculated without spin–orbit coupling, which would split Au 5d and Pt 5d.", "The remaining notes are on the crystal's structure and ground state.", "The magnetic orders were compared without spin–orbit coupling, which is strong on Pt, and can change which is lowest."], "caution": "The crystal's structure or ground state is in some doubt; see the notes after the results.", "values": {"filled_shells": {"Pd 4d": {"electrons_per_atom": 9.3, "centre_eV": -2.53, "lower_mark_eV": -4.9, "upper_mark_eV": -0.5}, "Pt 5d": {"electrons_per_atom": 8.9, "centre_eV": -2.96, "lower_mark_eV": -5.1, "upper_mark_eV": -0.5}, "Au 5d": {"electrons_per_atom": 9.7, "centre_eV": -4.06, "lower_mark_eV": -5.4, "upper_mark_eV": -1.3}}, "states_at_the_fermi_level_per_eV_per_atom": 1.58, "mean_states_per_eV_per_atom_in_ranges_from_the_fermi_level": {"−1.5 to 0 eV": 1.74, "−0.3 to 0 eV": 1.93, "0 to 0.3 eV": 1.1, "0 to 1.5 eV": 0.46}, "shares_at_the_fermi_level_percent": {"Pd 4d": 74, "Pt 5d": 19, "Au 5d": 2, "the rest": 5}, "states_at_the_fermi_level_per_eV_per_atom_of_its_element": {"Pd 4d": 1.56, "Pt 5d": 1.8, "Au 5d": 0.43}}, "structure": {"cell": {"a": 3.93, "c": 11.799}, "sites": [["Pd", "1a", 0, 0, 0], ["Pd", "2e", 0, 0.5, 0.5], ["Pd", "2g", 0, 0, 0.3348], ["Pd", "4i", 0, 0.5, 0.1703], ["Pt", "2h", 0.5, 0.5, 0.336], ["Au", "1c", 0.5, 0.5, 0]], "relaxed_in": "r²SCAN", "starting_structure": "a calculated one from the Alexandria database"}, "ground_state": {"method": "r²SCAN", "program": "our DFT code", "energy_above_hull_meV_per_atom": 7, "magnetic_order": "ferromagnetic", "kind_of_order_is_decided_in_this_method": false}, "notes_on_the_results": {"notes": ["Within 1.5 eV of the Fermi level the density of states, per eV and atom and averaged over about 0.1 eV, is highest (2.11) at −0.30 eV. Within 1.5 eV of the Fermi level it is lowest (0.20) at +0.85 eV.", "The remaining notes are on the crystal's structure and ground state.", "The magnetic order is undecided, since the lowest states are too close to rank with confidence. DFT often gives a metal weak moments that the real one lacks, so this one's may not be real.", "Spin–orbit coupling takes the ground state's largest spin moment from 0.49 to 0.21 μB."]}, "run_times": {"this_property": ["Our DFT code, r²SCAN single point with density of states (12 atoms, 243 k-points, 1,734-point k-mesh for the density of states, spin-polarised): 56 s on 16 vCPUs (AMD EPYC)."]}}